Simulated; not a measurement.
{"formula": "CsCaF3", "space_group": "Pm-3m", "property": "point defect", "of": {"defect": "F vacancy"}, "method": {"name": "HSE06 supercell at one k-point, with the atoms held where r²SCAN left them after a search in PBEsol, and corrected for its size", "program": "VASP 6.6.1, with our DFT code for the band gap and the permittivities, and pydefect 0.10.1 for the correction", "known_error": "Seven anion vacancies' levels were 0.5 eV from measured ones on average."}, "notes": ["Charges from +1 to −1 were calculated, in a supercell of 50 atoms whose images lie 10.1 Å apart. There, at one mean-value k-point, away from Γ, VASP relaxed seven defect structures with PBEsol, and then, with r²SCAN, the best at each charge that the defect held. A relaxation stops, often at its first step in the second functional, once it is predicted to gain under 4 meV more in the first or 8 meV in the second, and that gain is counted. One that runs out of steps may have up to 50 meV left. The size correction (after Kumagai and Oba) uses a static permittivity of 8.1.", "The remaining notes are on the crystal's structure and ground state.", "The gap of a halide in r²SCAN is typically 25 to 35% too narrow, by our tests."], "caution": "Some of these results are doubtful; see the notes after them.", "values": {"host_band_gap_eV": 9.24, "stable_charges": [1, 0, -1], "transition_levels": [{"charges": "+1/0", "above_valence_band_eV": 6.9, "below_conduction_band_eV": 2.34}, {"charges": "0/-1", "above_valence_band_eV": 8.6, "below_conduction_band_eV": 0.64}]}, "structure": {"cell": {"a": 4.517}, "sites": [["Cs", "1a", 0, 0, 0], ["Ca", "1b", 0.5, 0.5, 0.5], ["F", "3c", 0, 0.5, 0.5]], "relaxed_in": "r²SCAN", "starting_structure": "a calculated one from the Materials Project"}, "ground_state": {"method": "r²SCAN", "program": "our DFT code", "energy_above_hull_meV_per_atom": 0, "magnetic_order": "none"}, "notes_on_the_results": {"notes": ["VASP then ran HSE06 on three of the defect's structures and on the perfect cell, with the atoms held. Those are the states that were stable in r²SCAN or might become so, and the hybrid hasn't tested any other charge. The valence-band top is the perfect cell's highest level, moved by r²SCAN's step from its k-point to the true top, and the gap of 9.2 eV is HSE06's by our DFT code.", "As the Fermi level rises through the gap, the defect's charge goes from +1 to 0, then −1. (+1/0) lies 6.90 eV above the valence-band top and 2.34 eV below the conduction-band bottom. (0/−1) lies 8.60 eV above the valence-band top and 0.64 eV below the conduction-band bottom.", "Counting from the valence-band top, the study from r²SCAN's energies, in the same gap, has (+1/0) at 6.79 eV; (0/−1) at 8.67 eV.", "At a charge of +1, its 2 nearest Ca (at first 2.26 Å away) move about 0.15 Å outwards. At a charge of 0, with one unpaired electron and 49% of the atoms' spin on two Ca, its 2 nearest Ca (at first 2.26 Å away) move by under 0.05 Å on average. At a charge of −1, its 2 nearest Ca (at first 2.26 Å away) move about 0.1 Å inwards.", "HSE06 often makes so wide a gap too narrow, by a few tenths of an eV or, in the widest, by over 2 eV, so levels may lie further from one edge or both than is given, and one just inside the true gap may be missed."]}, "run_times": {"this_property": ["Our DFT code, r²SCAN single point (5 atoms, 5×5×5 k-mesh): 4 s on 4 vCPUs (Intel Xeon).", "Our DFT code, HSE06 single point with band energies (5 atoms, 54 k-points, bands at 1 k-point): 6 s on 16 vCPUs (AMD EPYC).", "Our DFT code, r²SCAN single point with band energies (5 atoms, 256 k-points, bands at 4 k-points): 5 s on 4 vCPUs (Intel Xeon).", "Our DFT code, r²SCAN DFPT Γ-point phonons, permittivity and Born charges with their ground state (5 atoms, 5×5×5 k-mesh, further k-points of its own for the field's response): 15 s on 4 vCPUs (AMD EPYC).", "pydefect, finite-size charge corrections, 8 runs: 1 to 2 s each on 4 vCPUs (AMD EPYC), summing to 14 s.", "Its runs, timed or not, include those on the perfect crystal, and the semilocal search for the defect's structures."]}}